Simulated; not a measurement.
{"formula": "Cs2Sc2HfSe6", "space_group": "C2/m", "property": "effective masses", "method": {"name": "r²SCAN+rVV10 without spin–orbit coupling or phonons, as the bare bands' conductivity masses, averaged over each edge's carriers at 300 K", "program": "The DFT code and BoltzTraP2 26.3.1", "known_error": "In our tests against HSE06 with spin–orbit coupling, r²SCAN's mean masses were 8% off for the electrons of 12 semiconductors and 13% off for the holes of nine, which were mostly too light."}, "notes": ["A carrier's mass is the harmonic mean over directions.", "The distance to the next band is the least at one k-point, among the states within 0.1 eV of the edge.", "Coordinates of k are in the reciprocal axes of the conventional cell.", "The remaining notes are on the crystal's structure and ground state.", "The gap in r²SCAN+rVV10 is typically 20 to 30% too narrow, by our tests.", "With spin–orbit coupling a gap in r²SCAN+rVV10 is usually too narrow, so it needn't be nearer the real one than the gap without."], "structure": {"cell": {"a": 6.748, "b": 11.689, "c": 8.758, "beta": 105.15}, "sites": [["Cs", "4g", 0, 0.1675, 0], ["Sc", "4h", 0, 0.3327, 0.5], ["Hf", "2c", 0, 0, 0.5], ["Se", "4i", 0.2707, 0, 0.3226], ["Se", "8j", 0.2262, 0.1633, 0.678]], "relaxed_in": "r²SCAN+rVV10", "starting_structure": "a calculated one from the Alexandria database"}, "values": {"electron_mass_mₑ": 0.7, "electron_masses_by_direction_mₑ": {"along b": 0.45, "at 7° from a": 0.69, "at 7° from the normal to the ab plane": 1.6}, "electron_density_of_states_mass_mₑ": 1.3, "effective_density_of_conduction_states_at_300_K_per_cm3": 3.8e+19, "conduction_bottom_at": "zone-boundary point k = (0, 1, 0)", "distance_to_the_next_conduction_band_eV": 0.31, "hole_mass_mₑ": 0.57, "hole_masses_by_direction_mₑ": {"along a": 0.38, "along b": 0.39, "normal to the ab plane": 26}, "hole_density_of_states_mass_mₑ": 1.7, "effective_density_of_valence_states_at_300_K_per_cm3": 5.5e+19, "valence_top_at": "Γ", "distance_to_the_next_valence_band_eV": 0.0}, "ground_state": {"method": "r²SCAN+rVV10", "program": "dft", "energy_above_hull_meV_per_atom": 0, "magnetic_order": "none"}, "notes_on_the_results": {"notes": ["Two bands meet at the valence top, to within 5 meV."]}, "run_times": {"this_property": ["r²SCAN+rVV10 single point with band energies, 5 runs (11 atoms, 30 k-points): from 10 s (bands at 55 k-points) to 36 s (bands at 320 k-points) on 16 vCPUs (Intel Xeon), summing to 1.9 min.", "BoltzTraP2, band interpolation and Boltzmann transport (11 atoms, 5 bands, 576 irreducible k-points): 5 s on 4 vCPUs (AMD EPYC).", "Together these used 32 vCPU-minutes."]}}